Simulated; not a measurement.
{"material": "amorphous In₁₃S₆₆Te₂₁", "family": "infrared chalcogenide glasses", "design": {"base": "S", "second": "Te", "second_percent": 21, "third": "In", "third_percent": 13, "fourth": null, "fourth_percent": 0}, "nominal_atomic_percent": {"In": 13.0, "S": 66.0, "Te": 21.0}, "method": "One cell of this glass. A learned potential (a NEP) made a melt of about 100 atoms at 1400 K. The DFT code then cooled it on r²SCAN+rVV10's own forces, from 1200 to 300 K at 14 K/ps under 0.3 GPa, at Γ, with large-core PAW datasets, a cutoff of 300 eV, a smearing of 0.15 eV, steps of 7 fs and a loose convergence of the electrons. It then relaxed the atoms and the volume at 0 K, with its usual datasets. One cell's values scatter about the glass's. The load was chosen to bring six trial glasses near their measured densities when a learned potential cooled them. So fast a quench leaves more disorder than a real glass has, and the composition may really crystallise or unmix. The DFT code calculated the cells in r²SCAN+rVV10 at Γ, without spin. A cell counts as relaxed if no force is over 0.15 eV/Å. A learned potential proposes how the ions follow a strain or a field, and directions in which it slides are pinned. That can leave one cell's modulus a fifth too high. The moduli are Voigt's averages, an upper bound. Neighbours are counted within 0.4 Å of the sum of their covalent radii but not across four-membered rings, and their means are over the atoms. The mean bond length averages each kind of bond's median. The formation energy is from the elements' crystals, in the same build and at the same cutoff but on their own k-meshes, with no correction. The electrons' responses are plain r²SCAN's. ε∞ and the Born charges are by perturbation theory, on a shifted 2×2×2 mesh. The spectrum is the DFT code's, of independent electrons on a 2×2×2 mesh, with the empty bands raised by HSE06's shift. Tauc's line is fitted where α is 100,000 to 400,000 per cm. The index is at 1550 nm, from that spectrum alone. The index leaves out the defects' absorption, below the Tauc gap or under 0.25 eV in r²SCAN. From that cut up to the foot of the range of Tauc's fit, or to 0.2 eV above the cut if that is higher, ε₂ is capped by a curve of Tauc's form, (1 − cut/E)², which is scaled to meet the spectrum there, so that ε₂ falls to zero with no step. That shape is a choice. The cut, and the share of ε₂ that the cap keeps, are the whole glass's. A nearly gapless cell's index can be a fifth from the others'.", "check_against_measurements": "None of these values has been checked against measurements.", "atoms_in_the_cell": {"In": 14, "S": 67, "Te": 21}, "density_g_per_cm3": 3.737, "youngs_modulus_gpa": null, "mean_coordination": 2.569, "mean_bond_length_angstrom": 2.43, "formation_energy_ev_per_atom": -0.144, "static_dielectric_constant": 11.379, "refractive_index": 2.689, "tauc_gap_ev": null, "bulk_modulus_gpa": null, "shear_modulus_gpa": null, "electronic_dielectric_constant": 7.418, "hse06_gap_between_levels_at_gamma_ev": 1.101, "failures": [], "structure_relaxed_by_dft": {"cubic_cell_side_angstrom": 14.193, "positions_angstrom": {"In": [[2.957, 6.251, 7.574], [0.012, 7.07, 9.642], [6.829, 3.78, 9.453], [2.811, 13.514, 5.169], [2.926, 13.647, 0.878], [3.154, 2.261, 7.299], [6.048, 0.001, 7.635], [1.68, 9.688, 6.965], [3.499, 6.132, 11.542], [3.245, 9.592, 10.058], [6.321, 7.424, 8.994], [10.133, 6.38, 8.956], [2.433, 13.035, 8.72], [2.696, 3.175, 4.067]], "S": [[4.294, 12.462, 7.13], [12.593, 13.945, 13.99], [1.744, 13.24, 12.901], [1.197, 8.62, 11.437], [5.91, 1.167, 2.228], [6.717, 5.756, 13.159], [1.223, 10.922, 9.133], [7.586, 8.183, 4.52], [1.372, 0.47, 7.188], [9.557, 11.917, 13.65], [11.829, 8.207, 9.73], [12.436, 9.932, 6.867], [11.025, 11.452, 6.971], [0.996, 2.385, 10.322], [8.318, 2.467, 11.097], [6.517, 9.391, 1.617], [5.262, 12.512, 0.158], [0.86, 1.945, 2.947], [11.11, 4.34, 9.982], [8.022, 9.169, 8.54], [1.093, 11.527, 5.47], [6.023, 9.146, 3.6], [1.992, 4.209, 6.336], [8.492, 3.309, 7.47], [10.268, 6.677, 6.504], [0.558, 7.492, 7.222], [7.304, 0.721, 5.588], [5.581, 6.336, 0.625], [1.384, 14.141, 2.895], [8.632, 9.78, 5.352], [8.784, 8.268, 13.727], [8.032, 6.017, 10.2], [7.842, 9.436, 12.331], [13.064, 4.751, 10.359], [6.682, 4.738, 5.097], [10.71, 2.294, 1.033], [14.035, 2.776, 13.419], [7.556, 3.939, 3.516], [9.231, 10.926, 11.883], [5.001, 8.039, 11.023], [5.108, 8.319, 0.534], [4.904, 1.843, 8.971], [9.156, 0.074, 6.083], [4.194, 1.453, 5.114], [9.497, 13.709, 2.444], [4.134, 4.815, 2.922], [12.056, 5.719, 6.101], [9.908, 1.446, 2.758], [1.954, 7.445, 12.961], [4.984, 5.886, 4.405], [3.89, 8.682, 7.636], [4.347, 1.589, 1.008], [1.05, 6.738, 4.185], [2.002, 8.463, 3.891], [11.995, 13.204, 7.217], [4.601, 11.328, 11.238], [10.986, 10.803, 0.426], [1.839, 2.935, 13.536], [1.998, 5.4, 9.74], [5.381, 5.418, 7.919], [4.162, 11.822, 3.563], [11.811, 7.523, 1.88], [12.077, 2.314, 7.197], [7.516, 10.38, 6.957], [10.058, 6.921, 12.837], [2.545, 2.233, 11.568], [2.945, 11.286, 2.046]], "Te": [[0.988, 5.444, 2.068], [8.966, 5.554, 2.198], [13.135, 5.027, 12.873], [6.329, 12.955, 2.114], [3.595, 13.485, 11.356], [12.668, 14.07, 4.898], [0.207, 10.323, 3.329], [9.865, 1.518, 8.066], [12.43, 5.109, 2.053], [12.288, 8.948, 4.661], [13.733, 8.599, 0.972], [12.013, 8.164, 12.197], [11.652, 0.577, 11.896], [7.304, 0.368, 11.598], [13.701, 0.355, 10.159], [11.489, 12.314, 3.343], [13.173, 11.652, 13.777], [11.71, 3.529, 5.184], [5.194, 4.069, 12.188], [7.951, 13.116, 9.349], [8.923, 3.736, 0.159]]}}, "notes_on_the_results": {"why_null": "Values of tauc_gap_ev that aren't known to be sound are left out. Values of youngs_modulus_gpa, bulk_modulus_gpa and shear_modulus_gpa that aren't known to be sound are left out."}, "run_times": ["melt and quench on a learned NEP in LAMMPS, and an anneal on PET-MAD-S 1.6, of which only 4 hot melts are used here, 6 runs (98 to 102 atoms): 1,458 to 1,749 s each on 4 vCPUs (AMD EPYC).", "r²SCAN+rVV10 dynamics in the DFT code, for one of a quench's four stages, 16 runs (98 to 102 atoms): 299 to 393 s each on one H100.", "r²SCAN+rVV10 relaxation, 4 runs (98 to 102 atoms): 118 to 247 s each on 8 vCPUs (AMD EPYC, Intel Xeon).", "r²SCAN optical spectrum and HSE06 levels in the DFT code, 4 runs (98 to 102 atoms): 72 to 222 s each on 16 vCPUs (AMD EPYC, Intel Xeon).", "r²SCAN+rVV10 elastic constants in the DFT code, with the ions' moves proposed by the learned potential PET-MAD-S 1.6, 4 runs (98 to 102 atoms): 264 to 325 s each on 16 vCPUs (AMD EPYC, Intel Xeon).", "r²SCAN response to a field in the DFT code, 4 runs (98 to 102 atoms): 17 to 20 s each on one H100.", "r²SCAN+rVV10 force constants in the DFT code, along moves proposed by the learned potential PET-MAD-S 1.6, 4 runs (98 to 102 atoms): 143 to 293 s each on 16 vCPUs (Intel Xeon)."]}